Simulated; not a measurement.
{"formula": "La2Sc2BiSb", "space_group": "I4mm", "property": "magnetic ground state among collinear orders", "method": {"name": "r²SCAN+rVV10", "program": "dft", "known_error": "On metals with no moment on V to Ni or in an f shell in our tests, it told rightly whether a magnet has a net moment or is an antiferromagnet in 4 of 7, gave moments to 7 of 18 that have no magnetic order, and made weak magnets' moments several times too large. Its competing phases and elements may have used any of our builds. Put on one zero, their energies agreed within 0.13 meV per atom in nine of ten, but about one magnetic run in fifty ended in another state."}, "notes": ["The moments are spins alone, and a site's is that within a sphere whose radius is about 0.4 of its atom's shortest bond.", "A label such as La1 counts that element's sites, in the structure's order.", "The values with spin–orbit coupling rest on a further run, with no atom moved and the spins started along c. All the others leave it out.", "The polarisation is averaged over about 0.1 eV.", "r²SCAN+rVV10 can give a metal moments that are too large, or that the real one lacks, and can choose the wrong order."], "caution": "Some of these results are doubtful; see the notes after them.", "values": {"magnetic_order": "ferromagnetic", "kind_of_order_is_decided_in_this_method": true, "net_moment_μB_per_formula_unit": 3.59, "magnetisation_T": 0.24, "site_moments_μB": {"La1": 0.34, "La2": 0.32, "Sc": 0.66, "Bi": -0.05, "Sb": -0.05}, "spin_polarisation_at_fermi_level_percent": 26, "with_spin_orbit": {"sizes_of_spin_moments_μB": {"La": 0.33, "Sc": 0.67}, "net_spin_moment_μB_per_formula_unit": 3.59}, "without_it_on_the_same_k_points": {"sizes_of_spin_moments_μB": {"La": 0.33, "Sc": 0.66}, "net_spin_moment_μB_per_formula_unit": 3.58}, "list_of_orders": [{"order": "parallel spins", "energy_meV_per_magnetic_atom": 0}, {"order": "spins opposed in none of the Sc–Sc pairs at 3.19 Å, none of the other Sc–Sc pairs at 4.51 Å and half of the La2–Sc pairs at 5.95 Å (0.3 μB on only 3/4 of the La)", "energy_meV_per_magnetic_atom": 6.9}, {"order": "spins opposed in none of the Sc–Sc pairs at 3.19 Å, none of the other Sc–Sc pairs at 4.51 Å and all of the La2–Sc pairs at 5.95 Å (0.3 μB on only half of the La)", "energy_meV_per_magnetic_atom": 8.4}]}, "structure": {"cell": {"a": 4.513, "c": 17.247}, "sites": [["La", "2a", 0, 0, 0], ["La", "2a", 0, 0, 0.3534], ["Sc", "4b", 0, 0.5, 0.1727], ["Bi", "2a", 0, 0, 0.7981], ["Sb", "2a", 0, 0, 0.5525]], "relaxed_in": "r²SCAN+rVV10", "starting_structure": "a calculated one from the Open Quantum Materials Database"}, "ground_state": {"method": "r²SCAN+rVV10", "program": "dft", "energy_above_hull_meV_per_atom": 7}, "notes_on_the_results": {"notes": ["By their coarse meshes of k-points, the list's energies can be several meV off.", "This is the lowest state found from 17 collinear starts. The list's distances and energies, per magnetic atom, are from rougher runs with fewer k-points, on the structure relaxed from parallel spins. With the two compared states relaxed and with the full k-points, the best other state lies 4.7 meV per magnetic atom higher. The list leaves out further states, from +28 up. The atoms that count as magnetic here are half of the La and all of the Sc."]}}